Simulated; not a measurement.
{"defect": "a dangling bond on Si, backed by three Si", "passivant": "F", "place": "0.6 Å into the Si from interface 2, the lower (001) face of Si under HfSiO₄", "stack": "HfSiO₄ on Si(001)", "series": ["one dangling bond's passivants (at H126, a dangling bond on Si, backed by three Si) in a stack of HfSiO₄ on Si(001), by the passivant", "F on the dangling bonds in a stack of HfSiO₄ on Si(001)"], "model": "The clean cell has 234 atoms and is 10.9 × 10.9 Å in the plane. It repeats 17 Å of Si and 16 Å of amorphous HfSiO₄, with no vacuum. The cell is a periodic stack of 17 Å of Si(001), at its own r²SCAN lattice in the plane, and 16 Å of amorphous HfSiO₄, of about 5.5 g/cm³. The channel's two faces have 24 Si–O and 4 Si–H bonds, and 2 Si–Si between their own atoms. The film has just enough oxygen to close every shell. The learned potentials NEP89 and PET-MAD melted the film and cooled it over about 160 ps, with restraints that kept the faces' chosen bonds, the layers and a small dipole, and kept it from crystallising. It was chosen from several such quenches for a clean gap and a weak field in the channel, in r²SCAN. r²SCAN made and undid 24 defects in it, to let it settle, and relaxed its atoms and its period. A real interface has many local structures, and this is only one model.", "method": "Plane-wave PAW DFT in our DFT code, with waves that fade out about a cutoff of 510 eV and end at 561, the one k-point (¼, ¼, ¼) and 0.01 eV of Gaussian smearing. The meta-GGA r²SCAN and the screened hybrid HSE06 each relaxed all the atoms, at a fixed lattice. The learned potential PET-MAD, which knows no charge, relaxed 11 starts of the bare defect and 40 with the passivant, and proposed their forms. Rough neutral single points, and then the relaxed states' orbitals, suggested which charges could be stable with the Fermi level between about -1.6 and 2.6 eV on HSE06's scale below. No charge past ±4 was tried, nor past ±2 in a cell that differs from the clean one only by an O atom or an added H. r²SCAN relaxed the likeliest forms, and any that were built by rule, with the charge +1, 0 or −1 when bare and +2, +1 or 0 with the passivant. In each charge that the passivated one held, it also relaxed any new form among the lowest two that another learned potential found from those forms and 32 or more distortions. For the passivated defect that search had two rounds, whose starts and forms are counted together, repeats included. The second had more and other distortions, and handed up to twice as many forms to r²SCAN. HSE06 relaxed the lowest of them, and further starts. Each charge's lowest state was then solved again with a free spin and a search for lower electronic states. A charge counts only if it stays at the defect, and its periodic images are removed by this study's own solution of Komsa and Pasquarello's model for layered dielectrics. The single points are only of the charges that HSE06 holds. So small a cell can't show a shallow level. A layer's band edges are calculated apart, in the same functional on a k-mesh, and lined up by the potential at its inner atoms. They are the bulk material's, and lack a thin layer's confinement, though a monolayer's are those of the lone sheet. A crystal's have r²SCAN's shift from spin–orbit coupling, which nothing else has, and a glass's lie in the tails of its bands. No energy has vibrations or temperature.", "known_errors": "Against 10 measured activation energies of H₂'s reaction with dangling bonds and of the H's loss, with zero-point terms, HSE06 was 0.35 eV off on average (16% of their size). That missed our marks, but beat predicting no change between like cases. The others' mean misses were: HISS 0.36 eV (17%), r²SCAN 0.39 eV (18%). At the Si and Ge of a channel, its barriers counted from H₂ in the gas were on average 0.33 eV too low (21%), and its energies to free an H atom 0.48 eV too high (18%). Some of the measured barriers count from H₂ dissolved in the oxide, which could move that first error by 0.1 eV (6%) either way. Those are all in Si, SiGe, SiC or SiO₂, and no other material's, passivant's or step's energy was checked. r²SCAN's anharmonic X–H stretches were on average 2.6% from 12 measured ones, some of them on free surfaces. That failed our check, as it did no better between like cases than predicting no change. Against 10 measured levels of dangling bonds at Si and SiC under SiO₂, HSE06 was 0.58 eV off on average (28% of the gap). That failed our check, as it did no better between like cases than predicting no change. On Si its +1/0 levels were on average 0.31 eV too low (28%), and its 0/−1 levels 0.13 eV too high (12%). On SiC those of a C adatom over a second-layer C, which may not be the measured centre, were 2.01 eV too high (62%). Against 46 measured levels of main-group defects in bulk crystals, placed in the middle of such stacks' channels, HSE06 gave a value for 43, and was 0.13 eV off on average (7% of the gap). That missed our marks, but beat predicting no change between like cases. Against 24 measured levels of transition metals placed likewise, HSE06 was 0.18 eV off on average (13% of the gap). That passed our check. Against 9 measured levels in insulators, which are less surely assigned, HSE06 gave a value for 7, and was 0.54 eV off on average (8% of the insulator's calculated gap), mostly too low. That missed our marks, but beat predicting no change between like cases. Against 36 measured valence offsets at insulators, HSE06 was 0.73 eV off on average (36% of their size), mostly too low. That missed our marks, but beat predicting no change between like cases. HSE06's isotropic hyperfine couplings were a median of 22% from 9 measured ones. That missed our marks, but beat predicting no change between like cases. A 4×4 k-mesh moved r²SCAN's formation energies of seven defects by up to 0.03 eV (about 1%) in a stack on Si that is 12 Å wide, and a Si vacancy's by 0.18 eV (about 5%) in one of 11 Å. The search for forms had one round unless the method says two, and it can miss a lower one, above all in a glass. After one round, a harder search put some charge over 0.1 eV lower in r²SCAN in 18 of 70 random defects, by 0.55 eV on average (19% of those formation energies) and up to 1.3. After two, a third round did so in 8 of 50 others, by 0.47 eV on average (23% of those formation energies) and up to 1.0. A state with fewer than two unpaired electrons had our DFT code's light search for lower electronic states, and its standard one lowered none of 180 such states. In 139 defects, VASP's r²SCAN levels on the same structures differed by 0.02 eV on average (0.8% of the first layer's HSE06 gap). In 73 cases drawn at random, a wider search from another seed found a passivated form over 0.1 eV lower in r²SCAN for 21, by up to 3.44 eV (74% of its binding energy). In 69 cases, VASP's r²SCAN binding energy on the same structures differed by 0.03 eV on average (0.5%).", "notes": ["The stack was built round an H atom at this site, so a larger passivant may have less room than one that was there as the insulator grew.", "In each charge the search preferred forms in which the passivant stays as a cap on that atom. One with other bonds can be lower.", "The lone interstitial: In HSE06's charge +1 it brings the new bonds Si41–F235 and Si50–F235. In HSE06's charge −1 it brings the new bond Si26–F235.", "With the passivant: Other charges were tried only in r²SCAN, which gave none that HSE06 took up. This cell can't show a shallow level.", "With the passivant: The defect may have further levels in its own layer's wider gap, since a charge whose orbital lies in the bands of Si can't be kept on it here.", "The interstitial F that some binding energies count from isn't at the named place in every charge. In HSE06 its charge −1 lies 5.7 Å into the Si."], "conventions": "Edges, levels and orbitals count from each functional's own valence edge of Si, where that layer comes nearest to the bare defect, though a lone interstitial inside that layer counts from the edge at its own place. A built-in field makes that edge vary with depth, which moves any energy that changes the charge. A binding energy is what it takes to remove the passivant, and a reaction energy is negative where passivation gives energy off. An energy at an edge or at mid-gap has the Fermi level there in Si, and each defect in its lowest held charge. Atoms keep their numbers in the clean stack, added ones follow those, and z runs across the layers. Each near atom is at its periodic image nearest the defect, so a bond may cross the cell's edge. An IAO charge is an atom's charge in our DFT code's intrinsic atomic orbitals.", "band_edges_eV": {"HSE06": {"Si": {"valence": 0.0, "conduction": 1.13}, "amorphous HfSiO₄": {"valence": -3.33, "conduction": 2.57}}, "HISS": {"Si": {"valence": 0.0, "conduction": 1.41}, "amorphous HfSiO₄": {"valence": -3.78, "conduction": 2.96}}, "TASK": {"Si": {"valence": 0.0, "conduction": 1.0}, "amorphous HfSiO₄": {"valence": -3.08, "conduction": 2.63}}, "r²SCAN": {"Si": {"valence": 0.0, "conduction": 0.76}, "amorphous HfSiO₄": {"valence": -2.79, "conduction": 1.96}}, "G₀W₀ from HSE06, in the bulk crystal, on HSE06's scale, with no like correction to the defect's levels": {"known_error": "G₀W₀'s edges aren't shown to be better than the hybrids'. It has no vertex terms or vibrations, its gap of Si is 1.41 eV, or 26% over the 1.12 measured at room temperature, and a start from r²SCAN made seven crystals' gaps 6 to 15% narrower.", "Si": {"valence": -0.55, "conduction": 0.86}}}, "binding_energy_eV": {"against a free F atom": {"with both in charge 0": {"HSE06": 5.65, "HISS": 5.76, "r²SCAN": 5.79}, "at the valence edge": {"HSE06": 5.56, "HISS": 5.55, "r²SCAN": 5.79}, "at mid-gap": {"HSE06": 5.65, "HISS": 5.76, "r²SCAN": 5.79}, "at the conduction edge": {"HSE06": 5.38, "HISS": 5.56, "r²SCAN": 5.62}}, "against interstitial F, as found at one place 8.0 Å into the Si": {"at the valence edge, where HSE06 gives that the charge +1": {"HSE06": 2.4, "r²SCAN": 2.64}, "at mid-gap, where HSE06 gives that the charge +1": {"HSE06": 3.05, "r²SCAN": 3.02}, "at the conduction edge, where HSE06 gives that the charge −1": {"HSE06": 2.76, "r²SCAN": 2.9}}}, "reaction_energy_at_mid-gap_eV": {"exchanging atoms with F₂ molecules": {"HSE06": -4.88, "HISS": -5.11, "r²SCAN": -4.93}, "from HF, giving off 1/2 H₂": {"HSE06": -1.97, "HISS": -2.07, "r²SCAN": -2.11}}, "effect on the gap of Si": {"bare, it has a deep level in the gap; with the passivant, it is neutral across the gap": ["HSE06", "HISS", "r²SCAN"]}, "lowest_held_charges_as_the_Fermi_level_rises_through_that_gap": {"bare": {"HSE06": ["+1", "0", "−1"], "HISS": ["+1", "0", "−1"], "TASK": ["0", "−1"], "r²SCAN": ["0", "−1"]}, "passivated": {"HSE06": ["0"], "HISS": ["0"], "r²SCAN": ["0"]}}, "charge_transition_levels_eV": {"bare": {"+1/0": {"HSE06": 0.09, "HISS": 0.2, "TASK": -0.28, "r²SCAN": -0.18}, "0/−1": {"HSE06": 0.85, "HISS": 1.21, "TASK": 0.57, "r²SCAN": 0.6}}, "passivated": "No deep level was found."}, "agreement_of_the_functionals": {"spread_of_the_binding_energy_at_mid-gap": "0.14 eV, or 2% of HSE06's binding energy", "all_give_the_reaction_with_the_elements_one_sign": true, "all_give_one_effect_on_the_gap": true}, "bare_at_mid-gap_in_HSE06": [{"charge": "0", "net_spin_moment_mu_B": 1, "atoms": [{"atom": "Si8", "bonds_angstrom": {"Si15": 2.327, "Si16": 2.334, "Si5": 2.396}, "bond_angles_degrees": [105.0, 111.9, 112.3], "iao_charge": -0.04, "iao_charge_in_the_clean_stack": 0.07}], "largest_move_of_a_host_atom_angstrom": {"within 5 Å": 0.07, "beyond": 0.01}, "hirshfeld_spins": {"Si8": 0.58}, "hyperfine_couplings_MHz": [{"atom": "Si8", "isotope": "Si-29", "isotropic": -302.1, "principal_values": [-438.1, -234.6, -233.5]}, {"atom": "Si22", "isotope": "Si-29", "isotropic": -40.5, "principal_values": [-47.0, -38.2, -36.5]}, {"atom": "Si23", "isotope": "Si-29", "isotropic": -37.9, "principal_values": [-44.1, -35.5, -34.1]}, {"atom": "Si5", "isotope": "Si-29", "isotropic": -9.9, "principal_values": [-17.4, -7.0, -5.4]}], "localised_orbitals": [{"eV": -0.24, "spin": "up", "filling": 1.0, "share_on_the_near_atoms": 0.69, "largest_shares": {"Si8": 0.35, "Si16": 0.06}}, {"eV": 1.22, "spin": "down", "filling": 0.0, "share_on_the_near_atoms": 0.66, "largest_shares": {"Si8": 0.35}}], "included_correction_for_periodic_images_eV": 0.0}], "passivated_in_HSE06": [{"charge": "0", "net_spin_moment_mu_B": 0, "atoms": [{"atom": "F235", "bonds_angstrom": {"Si8": 1.609}, "iao_charge": -0.54}, {"atom": "Si8", "bonds_angstrom": {"F235": 1.609, "Si15": 2.339, "Si16": 2.345, "Si5": 2.425}, "bond_angles_degrees": [103.8, 110.2, 110.3, 110.4, 110.6, 111.3], "iao_charge": 0.61, "iao_charge_in_the_clean_stack": 0.07}], "new_bonds_angstrom": {"Si8–F235": 1.61}, "largest_move_of_a_host_atom_angstrom": {"within 5 Å": 0.04, "beyond": 0.02}, "included_correction_for_periodic_images_eV": 0.0, "near_atoms_angstrom": {"Si8": [-0.26, 0.23, 0.73], "F235": [0.26, -0.23, -0.73], "Si15": [-1.24, -1.56, 1.86], "Si16": [1.51, 1.16, 1.96], "Si5": [-2.07, 1.83, 0.5], "O123": [-2.53, 1.79, -1.05], "O188": [-1.52, 0.1, -3.07], "O159": [0.98, -0.77, -3.67], "O234": [1.45, 1.81, -3.16], "Si7": [-2.86, -2.65, 0.49], "Si1": [2.67, 2.82, 0.75], "O125": [-2.43, -3.08, -1.03], "Si140": [-0.61, -0.81, -4.02], "Si22": [0.16, 2.5, 3.33], "Si23": [-2.56, -0.26, 3.33], "Si211": [2.07, 0.44, -3.72], "Si13": [-1.21, 3.71, 1.81], "O137": [3.4, 0.04, -2.8], "Si12": [-3.85, 1.12, 1.91]}}], "charges_tried_and_not_held_with_the_passivant": {"r²SCAN": {"+2": "a hole lay in the stack's own filled states, wholly or in part", "+1": "a hole lay in the stack's own filled states, wholly or in part"}}, "run_times": ["r²SCAN relaxation in our DFT code, 32 runs (233 to 235 atoms): 97 to 1,046 s each on 16 vCPUs (AMD EPYC, AMD EPYC 9755, Intel Xeon, Intel Xeon 6975P-C).", "search of the defect's forms with the learned potential PET-MAD, 5 runs (233 to 235 atoms): 208 to 410 s each on 16 vCPUs (AMD EPYC).", "r²SCAN single point with a search for lower states in our DFT code, 7 runs (233 to 235 atoms): 191 to 556 s each on 16 vCPUs (AMD EPYC, Intel Xeon, Intel Xeon Platinum 8488C).", "r²SCAN rough single points on the proposed forms in our DFT code, 6 runs (233 to 235 atoms): 81 to 213 s each on 16 vCPUs (AMD EPYC, AMD EPYC 9755, Intel Xeon, Intel Xeon 6975P-C).", "HSE06 relaxation in our DFT code, 6 runs (234 to 235 atoms): 300 to 2,429 s each on 16 vCPUs (AMD EPYC, AMD EPYC 9755, Intel Xeon 6975P-C, Intel Xeon Platinum 8488C).", "HSE06 single point with a search for lower states in our DFT code, 4 runs (233 to 234 atoms): 46 to 58 s each on one H200.", "HSE06 relaxation in our DFT code, 3 runs (233 atoms): 17 to 27 s each on one H200.", "HISS single point with a search for lower states in our DFT code, 4 runs (233 to 234 atoms): 854 to 1,445 s each on 32 vCPUs (AMD EPYC, Intel Xeon).", "HISS single point with a search for lower states in our DFT code (234 atoms): 94 s on one H100.", "TASK single point with a search for lower states in our DFT code, 4 runs (233 to 234 atoms): 209 to 420 s each on 16 vCPUs (AMD EPYC, Intel Xeon).", "relaxations with a learned potential, and not DFT, 6 runs (234 to 235 atoms): 7 to 11 s each on one shared H100.", "HSE06 single point with a search for lower states in our DFT code, 4 runs (234 to 235 atoms): 935 to 1,485 s each on 32 vCPUs (AMD EPYC, Intel Xeon)."]}